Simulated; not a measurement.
{"material": "amorphous Si₅₀K₃₀P₁₅Na₅ oxide", "nominal_atomic_percent": {"K": 11.76, "Na": 1.96, "O": 60.78, "P": 5.88, "Si": 19.61}, "how_its_cells_were_made": "The learned potential PET-MAD-S 1.6 cooled 6 melts of about 102 atoms (starting temperature 3800 to 4200 K) at 83 to 93 K/ps, with its pressure corrected to DFT's, to 45% of their starting temperature, and then to 300 K in a few ps. VASP, in r²SCAN+rVV10 without spin, then relaxed each glass's atoms and volume at 0 K. Springs kept the hot anions from pairing. So fast a quench leaves more disorder than a real glass has, and the composition may really crystallise or unmix.", "cell": "Number 5 of 6. One cell's values scatter about the glass's.", "atoms_in_the_cell": {"K": 12, "Na": 2, "O": 62, "P": 6, "Si": 20}, "structure": {"method": "A learned potential's quench, last relaxed in r²SCAN+rVV10 by our DFT code.", "cubic_cell_side_angstrom": 11.69, "positions_angstrom": {"K": [[7.1, 10.85, 5.58], [5.87, 2.06, 2.24], [10.1, 6.72, 4.87], [6.29, 3.82, 9.6], [0.72, 11.33, 7.21], [11.21, 11.38, 11.15], [2.33, 0.84, 2.17], [3.87, 0.27, 9.12], [9.78, 2.45, 8.65], [3.65, 6.77, 9.41], [3.76, 8.9, 5.76], [9.14, 10.49, 2.85]], "Na": [[1.27, 2.59, 6.02], [3.99, 9.71, 2.44]], "O": [[5.33, 5.44, 6.68], [4.98, 1.24, 5.4], [4.77, 7.65, 3.26], [7.19, 6.86, 2.71], [6.89, 7.13, 7.69], [7.19, 2.17, 11.3], [7.6, 4.74, 1.18], [8.32, 8.86, 11.31], [3.3, 11.42, 6.62], [3.11, 6.37, 6.55], [10.91, 0.53, 1.88], [6.26, 8.36, 9.69], [8.84, 0.94, 4.57], [9.79, 7.23, 0.88], [11.31, 5.18, 0.41], [2.5, 1.26, 4.75], [10.79, 2.41, 3.88], [1.15, 2.09, 8.28], [8.79, 0.37, 10.42], [6.4, 7.52, 5.21], [1.25, 7.09, 4.73], [4.12, 3.37, 6.35], [5.82, 9.44, 7.49], [1.94, 8.86, 2.83], [9.33, 9.03, 5.84], [5.83, 9.38, 0.37], [10.83, 1.4, 6.17], [4.29, 4.77, 10.88], [0.85, 7.23, 9.04], [7.78, 3.81, 3.58], [6.54, 3.03, 5.72], [9.8, 5.23, 2.59], [2.26, 4.57, 5.33], [10.89, 9.15, 8.06], [0.33, 3.06, 10.64], [0.3, 2.93, 1.63], [3.91, 2.79, 0.84], [1.63, 4.7, 8.96], [4.04, 10.99, 4.24], [0.45, 5.84, 6.85], [9.23, 3.2, 5.67], [6.54, 6.88, 0.1], [10.77, 5.16, 8.97], [4.57, 11.52, 1.16], [9.36, 2.78, 1.71], [8.23, 9.12, 8.31], [4.52, 5.23, 4.33], [2.09, 4.42, 0.29], [7.78, 5.4, 5.68], [0.12, 6.86, 2.48], [9.0, 6.69, 10.08], [6.22, 11.59, 10.57], [9.57, 6.96, 7.54], [2.65, 6.24, 2.67], [7.34, 11.65, 0.9], [6.77, 9.46, 3.39], [10.87, 8.58, 10.6], [8.28, 4.68, 8.38], [5.61, 1.92, 7.79], [2.89, 2.79, 10.24], [1.28, 9.87, 9.51], [5.12, 5.48, 1.83]], "P": [[7.53, 0.73, 11.13], [6.78, 8.6, 8.23], [9.91, 1.84, 5.08], [5.31, 2.38, 6.42], [3.43, 3.7, 11.47], [3.56, 0.31, 5.24]], "Si": [[6.59, 6.34, 6.28], [0.49, 5.75, 8.48], [7.83, 3.86, 5.2], [0.56, 3.87, 0.34], [1.54, 7.39, 3.11], [1.48, 3.1, 9.42], [4.21, 6.12, 3.01], [9.55, 7.81, 11.08], [6.37, 7.98, 3.62], [0.21, 8.75, 9.3], [8.66, 4.12, 2.25], [6.61, 6.0, 1.45], [1.68, 5.99, 5.82], [9.54, 8.59, 7.33], [10.73, 6.12, 1.58], [9.28, 5.82, 8.7], [10.74, 2.04, 2.25], [3.92, 4.98, 5.84], [6.78, 8.38, 11.25], [5.84, 11.02, 0.43]]}}, "density": {"method": "The volume that VASP's r²SCAN+rVV10 gave after the learned potential's quench.", "known_error": "It was 4% from the measured density (root mean square) in 45 oxide glasses and dense films.", "g_per_cm3": 2.34}, "thermal_conductivity": {"method": "Calculated by the harmonic theory of Allen and Feldman, in r²SCAN+rVV10 without spin, by our plane-wave PAW DFT code. That relaxed the cell's atoms again at its volume, to 0.003 eV/Å, and found its force constants by perturbation theory, at 500 eV and Γ. They were interpolated to 4×4×4 wavevectors, with the long-ranged forces of the Born charges. A mode's diffusivity sums its couplings to the others by the heat flux, and we gave that sum's delta function a Gaussian's standard deviation of 1.3 meV, which is four spacings of the lower half of the modes. The modes have Bose–Einstein statistics, and the structure is frozen at every temperature. Anharmonicity, the long free paths of sound waves, any electrons' heat and a film's interfaces are left out.", "known_error": "It usually reads low, and it failed its check on films. For about 55 bulk oxide glasses at room temperature, it gave a median 0.8 of the measured value, and 0.65 to 1.1 for eight in ten. About a quarter of those were measured as diffusivities, which we multiplied by our own heat capacities. For 19 oxide and nitride films the median was 0.8 too, but that range was 0.5 to 1.6, and it predicted the changes between one laboratory's films no better than assuming none. In–Zn and In–Ga–Zn oxides read 0.45 to 0.75, and no oxide of Hf or Zr could be checked. Other temperatures are nearly unchecked, and the cold values can be much lower still, as Si₃N₄'s was at 100 K.", "cautions": ["Some of these results are doubtful; see the notes after them."], "at_300_k_w_per_m_k": 0.517, "along_x_y_and_z_at_300_k_w_per_m_k": [0.58, 0.38, 0.59], "by_temperature_w_per_m_k": {"100 K": 0.325, "150 K": 0.401, "200 K": 0.452, "250 K": 0.488, "300 K": 0.517, "400 K": 0.557, "500 K": 0.584, "600 K": 0.602}, "notes_on_the_results": {"cautions": ["In this cell, some interpolated modes away from Γ are imaginary, and are left out."]}}, "dielectric_response": {"method": "Perturbation theory in r²SCAN+rVV10 by our DFT code, on a shifted 2×2×2 mesh, with the ions' part from the harmonic modes at Γ. One soft mode can dominate that part in a cell.", "known_error": "These weren't themselves checked against measurements. In 356 oxide cells both constants were a median 2% above those of a method in VASP, whose static constant erred by about 25% against measured oxides. That one was 1.6 to 1.8 times too high for five of nine films with much La or Zr, and only 0.4 to 0.6 of the four highest measured constants, those of Nb₂O₅, SrTa₂O₆, LaLuO₃ and a bismuth borate.", "electronic_dielectric_constant": 2.19, "static_dielectric_constant": 6.25, "mean_born_charges_e": {"K": 1.19, "Na": 1.07, "O": -1.55, "P": 3.17, "Si": 3.03}}, "run_times": ["r²SCAN+rVV10 relaxation, perturbation theory with a field and Allen–Feldman sums in our DFT code (102 atoms): 442 s on 16 vCPUs (AMD EPYC)."]}